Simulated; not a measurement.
{"formula": "La2Th5O13", "space_group": "R3m", "property": "spin–orbit splittings at the band edges", "method": {"name": "r²SCAN with spin–orbit coupling", "program": "dft", "known_error": "In our tests on 11 semiconductors with no atom heavier than tellurium, r²SCAN's split-off energies were typically 5% under the measured ones (in Carrier and Wei, arXiv:cond-mat/0403409), while its gaps are usually too narrow, and its spin splittings have had only one test against measurement (Sakano et al., arXiv:1205.3005)."}, "notes": ["The bands, and so the gap, were made self-consistent with spin–orbit coupling, with no atom moved.", "Coordinates of k are in the reciprocal axes of the conventional cell.", "The remaining notes are on the crystal's structure and ground state.", "The gap in r²SCAN is typically 20 to 30% too narrow, by our tests."], "values": {"r²SCAN_gap_without_the_coupling_eV": 2.65, "r²SCAN_gap_with_the_coupling_eV": 2.58, "valence_top_at": "near k = (0.27, 0.27, 1.25)", "conduction_bottom_at": "Γ", "valence_spin_splitting_meV": 32, "conduction_spin_splitting_meV": 0, "conduction_spin_splitting_coefficient_α_eV_Å": 0.06}, "structure": {"cell": {"a": 3.965, "c": 68.776}, "sites": [["La", "3a", 0, 0, 0], ["La", "3a", 0, 0, 0.2812], ["Th", "3a", 0, 0, 0.1399], ["Th", "3a", 0, 0, 0.4262], ["Th", "3a", 0, 0, 0.567], ["Th", "3a", 0, 0, 0.7126], ["Th", "3a", 0, 0, 0.8536], ["O", "3a", 0, 0, 0.0351], ["O", "3a", 0, 0, 0.1053], ["O", "3a", 0, 0, 0.1758], ["O", "3a", 0, 0, 0.2454], ["O", "3a", 0, 0, 0.3135], ["O", "3a", 0, 0, 0.3916], ["O", "3a", 0, 0, 0.4621], ["O", "3a", 0, 0, 0.5327], ["O", "3a", 0, 0, 0.6061], ["O", "3a", 0, 0, 0.6777], ["O", "3a", 0, 0, 0.7485], ["O", "3a", 0, 0, 0.8189], ["O", "3a", 0, 0, 0.8892]], "relaxed_in": "r²SCAN", "starting_structure": "a calculated one from the Materials Project"}, "ground_state": {"method": "r²SCAN", "program": "dft", "energy_above_hull_meV_per_atom": 33, "magnetic_order": "none"}, "notes_on_the_results": {"notes": ["Without the coupling, neither edge is a threefold level that lies clear of the other bands, so no split-off energy is given.", "Spins at the valence edge: the band's two branches lie 32 meV apart. The edge is a valley away from the k-points at which time reversal makes them meet, so it has no linear coefficient. Of such points the band comes nearest to the edge at the zone-boundary point k = (0, 0.5, 1), 239 meV lower, near which its branches part by 2αk, with α of 0.19 eV Å along [1 0 0], 0.11 along [1 2 0], and next to nothing at right angles to both.", "Spins at the conduction edge: the band's two branches lie within 1 meV of each other. Near Γ they part by 2αk, with a linear coefficient α of 0.06 eV Å across [0 0 1] and next to nothing along it. The spins circle round the point at right angles to k, in Rashba's pattern. Their component along any one axis makes up at most 50% of their squared length, with each direction of k weighted by its splitting squared. Rashba's pattern makes up 100% of the spins' squared length, with the same weights."]}, "run_times": {"this_property": ["r²SCAN+SOC single point with band energies (20 atoms, 49 k-points, with a search for the band edges over many further k-points): 72 s on 16 vCPUs (Intel Xeon)."]}}